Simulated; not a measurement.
{"material": "Al(111) on LiCl(110) (rock salt structure)", "family": "metal films on oxides and halides", "design": {"metal": "Al(111)", "substrate": "LiCl(110)"}, "interface": "Al(111) on LiCl(110) (rock salt structure)", "metal_structure": "fcc", "model": "A clean film on a clean face, at 0 K. It is strained to a common cell with at least six of its atoms to a layer, and never to a smaller one or a multiple of that, even where the two lattices match, so it usually meets the face at many different sites. The work of adhesion is the work to part them, or twice the metal's surface energy if that is less. The contact angle follows from it by the Young–Dupré equation.", "method": "r²SCAN+rVV10 with PAW at 450 eV, in the DFT code. The learned potential PET-MAD searched for the face's reconstruction and the film's placing, and DFT relaxed the lowest that it found, with the ceramic's lower half held and the film's outer layers rigid. There is no dipole correction. Each material's crystal and surface energy, and an insulator's band edges, were calculated once beforehand, and aren't among this design's timed runs.", "check_against_measurements": {"summary": "The work of adhesion was compared with published wetting, mostly read at second hand (Harding 1970, Ogino 1973, Li 1992, Gladkikh 2015, and others). Nearly all is of liquid drops, whose works were divided by 0.78, the median ratio of the liquids' measured tensions to the calculated surface energies. On 46 pairs, changes were 0.73 J/m² off, against 0.84 for predicting none, but changes of substrate alone were no better than predicting none, and Fe, Co and Ni on silica came out about 1 J/m² too low. So the least change is supported only for a change of metal. A single contact angle, fitted to all pairs, does better, at 0.60. Pairs that reacted in the laboratory were left out, though some are allowed here, such as Ti on MgO. The angle was not scored, and the height and the barrier are unchecked. Three pairs that were found later, on Y₂O₃ and BaTiO₃, were missed by 0.4 to 0.6 J/m², and leave those figures nearly as they are. Only 16 of the listed crystals were compared, so the rest are unchecked, as are films of Sb, Bi and compounds.", "properties": {"work of adhesion": {"bar": "missed, with an error in a change of 0.73 J/m² where at most 0.45 was allowed, and 73% of signs right where 80% were needed", "least_change_taken_as_resolved": "0.8 J/m²"}}, "failed": {"a work of adhesion's change between two substrates": "an error in a change of 0.68 J/m², against a bar of 0.45 and 0.60 for predicting no change"}}, "work_of_adhesion_J_per_m2": 0.33, "work_to_part_J_per_m2": 0.33, "work_to_part_before_sides_relax_J_per_m2": 0.37, "work_to_part_by_PET_MAD_J_per_m2": 0.17, "given_back_as_sides_relax_J_per_m2": {"film": 0.01, "ceramic": 0.03}, "contact_angle_degrees": 133, "metal_surface_energy_J_per_m2": 1.03, "ceramic_surface_energy_mean_of_both_faces_J_per_m2": 0.5, "first_layer_above_highest_ceramic_atom_angstrom": 2.93, "first_layer_to_nearest_ceramic_atom": {"Al–Cl": {"least_angstrom": 2.82, "mean_angstrom": 3.55, "film_atoms": 8, "film_atoms_near_the_least": 2, "near_means_within_angstrom": 0.35}, "Al–Li": {"least_angstrom": 3.16, "mean_angstrom": 3.63, "film_atoms": 8, "film_atoms_near_the_least": 4, "near_means_within_angstrom": 0.35}}, "in_the_top_angstrom_of_a_cell_of_the_bare_face": "1 Cl and 1 Li", "area_angstrom2": 54.7, "film_principal_strains": [0.0397, -0.045], "angle_as_laid_between_film_shortest_in_plane_bond_and_face_shortest_repeat_degrees": 0.0, "k_mesh": [5, 3, 1], "electron_barrier_with_HSE06_edges_eV": 3.72, "ceramic_HSE06_gap_on_its_mesh_eV": 7.91, "barrier_range_over_the_middle_atoms_eV": 0.45, "barrier_definition": "The bulk's HSE06 conduction edge, lined up on the electrostatic potential at the slab's middle atoms, less the slab's r²SCAN+rVV10 Fermi level. The range is the span of those atoms' line-ups. That span is between single sites of a thin, relaxed slab, and isn't the mean's error. In 173 test designs the innermost atoms alone moved the mean by at most about 0.25 eV.", "bulk_HSE06_and_r2SCAN_edges_seconds_on_16_CPUs": 10, "crystals": ["LiCl is indexed in Fm-3m, with a = 5.080 Å, as DFT relaxed it. It started from the Crystallography Open Database's entry 1010326, which PET-MAD relaxed first."], "structure_relaxed_by_PET_MAD": {"cell_angstrom": [[0.0, 5.08, 0.0], [-10.776, 0.0, 0.0], [0.0, 0.0, 28.156]], "elements": ["Cl", "Cl", "Cl", "Li", "Li", "Li", "Cl", "Cl", "Cl", "Li", "Li", "Li", "Cl", "Cl", "Cl", "Li", "Li", "Li", "Cl", "Cl", "Cl", "Li", "Li", "Li", "Cl", "Cl", "Cl", "Li", "Li", "Li", "Al", "Al", "Al", "Al", "Al", "Al", "Al", "Al", "Al", "Al", "Al", "Al", "Al", "Al", "Al", "Al", "Al", "Al", "Al", "Al", "Al", "Al", "Al", "Al", "Al", "Al", "Al", "Al", "Al", "Al", "Al", "Al"], "positions_angstrom": [[-7.192, 2.537, 5.5], [-3.6, 2.537, 5.5], [-0.008, 2.537, 5.5], [-7.189, 5.066, 5.786], [-3.597, 5.066, 5.786], [-0.005, 5.066, 5.786], [-5.394, 5.078, 7.337], [-1.802, 5.078, 7.337], [-8.986, 5.078, 7.337], [-5.405, 2.533, 7.188], [-1.813, 2.533, 7.188], [-8.997, 2.533, 7.188], [-7.184, 2.54, 9.146], [-3.592, 2.54, 9.146], [0.0, 2.54, 9.146], [-7.184, 0.0, 9.146], [-3.592, 0.0, 9.146], [0.0, 0.0, 9.146], [-5.388, -0.015, 10.999], [-1.822, -0.006, 10.994], [-8.952, -0.006, 10.997], [-5.385, 2.526, 10.909], [-1.733, 2.537, 10.935], [-9.046, 2.536, 10.932], [-7.123, 2.514, 12.807], [-3.643, 2.516, 12.806], [0.0, 2.541, 12.689], [-7.155, 5.051, 12.639], [-3.616, 5.058, 12.637], [0.001, 5.086, 12.577], [-2.664, 4.986, 15.752], [-1.334, 2.441, 15.815], [-5.374, 4.979, 15.653], [-4.007, 2.44, 15.392], [-8.08, 4.983, 15.756], [-6.742, 2.437, 15.38], [-10.759, 4.978, 15.821], [-9.41, 2.439, 15.82], [-2.704, 1.535, 18.052], [-1.345, 4.072, 18.084], [-5.374, 1.545, 17.957], [-4.04, 4.051, 17.986], [-8.045, 1.536, 18.055], [-6.708, 4.051, 17.988], [-10.763, 1.53, 18.098], [-9.404, 4.072, 18.086], [-2.684, 3.156, 20.353], [-1.338, 0.616, 20.353], [-5.378, 3.156, 20.353], [-4.032, 0.616, 20.353], [-8.072, 3.156, 20.353], [-6.726, 0.616, 20.353], [-10.766, 3.156, 20.353], [-9.419, 0.616, 20.353], [-2.684, 4.849, 22.656], [-1.337, 2.309, 22.656], [-5.378, 4.849, 22.656], [-4.031, 2.309, 22.656], [-8.072, 4.849, 22.656], [-6.725, 2.309, 22.656], [-10.766, 4.849, 22.656], [-9.419, 2.309, 22.656]]}, "structure_relaxed_by_DFT": {"cell_angstrom": [[0.0, 5.08, 0.0], [-10.776, 0.0, 0.0], [0.0, 0.0, 28.156]], "elements": ["Cl", "Cl", "Cl", "Li", "Li", "Li", "Cl", "Cl", "Cl", "Li", "Li", "Li", "Cl", "Cl", "Cl", "Li", "Li", "Li", "Cl", "Cl", "Cl", "Li", "Li", "Li", "Cl", "Cl", "Cl", "Li", "Li", "Li", "Al", "Al", "Al", "Al", "Al", "Al", "Al", "Al", "Al", "Al", "Al", "Al", "Al", "Al", "Al", "Al", "Al", "Al", "Al", "Al", "Al", "Al", "Al", "Al", "Al", "Al", "Al", "Al", "Al", "Al", "Al", "Al"], "positions_angstrom": [[-7.192, 2.537, 5.5], [-3.6, 2.537, 5.5], [-0.008, 2.537, 5.5], [-7.189, 5.066, 5.786], [-3.597, 5.066, 5.786], [-0.005, 5.066, 5.786], [-5.394, 5.078, 7.337], [-1.802, 5.078, 7.337], [-8.986, 5.078, 7.337], [-5.405, 2.533, 7.188], [-1.813, 2.533, 7.188], [-8.997, 2.533, 7.188], [-7.184, 2.54, 9.146], [-3.592, 2.54, 9.146], [0.0, 2.54, 9.146], [-7.184, 0.0, 9.146], [-3.592, 0.0, 9.146], [0.0, 0.0, 9.146], [-5.385, -0.015, 10.959], [-1.808, -0.011, 10.957], [-8.959, -0.011, 10.96], [-5.38, 2.524, 11.036], [-1.788, 2.529, 11.031], [-8.987, 2.529, 11.026], [-7.147, 2.516, 12.737], [-3.617, 2.516, 12.728], [0.004, 2.528, 12.66], [-7.159, 5.062, 12.633], [-3.605, 5.064, 12.632], [0.005, 5.077, 12.594], [-2.668, 4.956, 15.691], [-1.334, 2.43, 15.771], [-5.379, 4.952, 15.601], [-4.028, 2.415, 15.538], [-8.092, 4.96, 15.69], [-6.735, 2.418, 15.522], [-10.768, 4.968, 15.748], [-9.427, 2.432, 15.772], [-2.707, 1.517, 18.023], [-1.346, 4.071, 18.052], [-5.382, 1.516, 17.956], [-4.041, 4.043, 17.976], [-8.055, 1.518, 18.023], [-6.72, 4.042, 17.973], [-10.769, 1.517, 18.069], [-9.414, 4.072, 18.052], [-2.682, 3.181, 20.317], [-1.335, 0.641, 20.317], [-5.376, 3.181, 20.317], [-4.029, 0.641, 20.317], [-8.07, 3.181, 20.317], [-6.723, 0.641, 20.317], [-10.764, 3.181, 20.317], [-9.417, 0.641, 20.317], [-2.682, 4.874, 22.62], [-1.335, 2.334, 22.62], [-5.376, 4.874, 22.62], [-4.029, 2.334, 22.62], [-8.07, 4.874, 22.62], [-6.723, 2.334, 22.62], [-10.764, 4.874, 22.62], [-9.417, 2.334, 22.62]]}, "run_times": ["search of a film's placings with PET-MAD (62 atoms): 59 s on 16 vCPUs (Intel Xeon).", "r²SCAN+rVV10 relaxation of a slab, 5 runs (30 to 62 atoms): 17 to 43 s each on 16 vCPUs (AMD EPYC).", "r²SCAN+rVV10 levels of a slab (62 atoms): 19 s on 16 vCPUs (AMD EPYC)."]}